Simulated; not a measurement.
{"material": "amorphous Fe₇₂B₁₉Ti₉", "nominal_atomic_percent": {"B": 19.0, "Fe": 72.0, "Ti": 9.0}, "how_its_cells_were_made": "The learned potential PET-OMat-S 1.0 cooled 4 melts of about 100 atoms (starting temperature 2600 to 3000 K) at 71 to 83 K/ps, with its pressure corrected to DFT's, to 45% of their starting temperature, and then to 300 K in a few ps. VASP, in r²SCAN at one k-point, with collinear spin from a ferromagnetic start, then relaxed each glass's atoms and volume at 0 K. So fast a quench leaves more disorder than a real glass has, and the composition may really crystallise or unmix.", "cell": "Number 1 of 4. One cell's values scatter about the glass's.", "atoms_in_the_cell": {"B": 18, "Fe": 70, "Ti": 9}, "structure": {"method": "A learned potential's quench, relaxed in r²SCAN by VASP.", "cubic_cell_side_angstrom": 10.251, "positions_angstrom": {"B": [[7.7, 9.84, 9.58], [7.62, 8.61, 4.76], [3.53, 8.73, 0.27], [9.44, 5.38, 10.16], [10.24, 7.71, 1.82], [1.41, 0.8, 8.82], [3.36, 2.82, 7.92], [5.16, 6.72, 3.43], [2.35, 8.6, 3.24], [5.27, 1.53, 6.98], [0.07, 0.39, 4.74], [7.63, 2.49, 1.08], [4.58, 7.75, 6.4], [2.46, 5.7, 4.73], [7.95, 0.01, 7.86], [0.79, 4.71, 7.59], [2.45, 2.71, 4.45], [5.33, 5.82, 9.92]], "Fe": [[5.07, 3.84, 6.93], [1.99, 7.87, 1.37], [5.1, 2.3, 8.99], [8.91, 7.01, 5.81], [0.27, 8.13, 7.46], [3.29, 5.77, 2.63], [6.86, 0.31, 1.13], [5.46, 2.23, 4.98], [0.72, 5.69, 1.49], [9.79, 10.03, 8.98], [7.09, 4.01, 4.93], [2.59, 8.45, 6.71], [9.11, 1.06, 1.46], [8.75, 8.93, 1.02], [2.19, 4.08, 6.25], [5.52, 6.05, 5.45], [0.91, 6.17, 5.99], [6.85, 8.37, 2.57], [3.58, 6.68, 0.12], [7.16, 2.18, 3.08], [8.46, 6.51, 1.51], [9.03, 9.56, 6.15], [8.38, 10.23, 3.52], [3.45, 6.04, 6.62], [5.61, 8.44, 4.6], [7.24, 6.34, 3.88], [7.45, 4.37, 2.05], [8.67, 1.99, 4.96], [5.95, 0.13, 8.42], [9.13, 3.73, 8.68], [1.09, 6.86, 3.55], [7.17, 2.56, 7.21], [1.32, 2.68, 7.91], [9.35, 1.55, 7.27], [6.9, 0.41, 5.78], [3.41, 7.5, 4.57], [7.55, 6.12, 9.56], [5.36, 6.32, 8.02], [9.11, 7.85, 3.53], [4.58, 9.9, 6.18], [1.14, 0.2, 6.83], [4.26, 8.47, 8.43], [5.87, 6.27, 1.55], [9.63, 6.01, 8.12], [3.93, 4.23, 4.72], [1.47, 4.3, 3.65], [1.99, 3.57, 1.44], [0.85, 8.62, 5.09], [5.46, 4.45, 3.12], [0.26, 2.06, 9.98], [5.5, 2.3, 1.22], [3.39, 0.64, 8.07], [3.06, 0.11, 2.13], [1.97, 6.49, 8.4], [9.53, 4.04, 6.26], [4.32, 8.27, 2.21], [3.62, 4.62, 8.81], [2.85, 2.13, 10.01], [0.76, 2.28, 5.45], [3.68, 2.46, 2.87], [1.12, 4.56, 9.66], [9.48, 3.62, 1.15], [0.52, 9.48, 2.88], [4.28, 4.3, 0.85], [0.17, 7.41, 9.97], [7.99, 1.67, 9.46], [4.49, 0.23, 0.2], [3.35, 1.95, 6.1], [2.01, 9.0, 9.04], [8.39, 8.13, 8.62]], "Ti": [[2.51, 0.26, 4.59], [7.41, 5.25, 7.1], [6.06, 8.2, 10.18], [0.7, 1.84, 2.94], [6.65, 3.96, 9.72], [6.72, 8.25, 6.93], [9.32, 4.85, 3.82], [5.34, 0.31, 3.27], [1.16, 10.19, 0.67]]}}, "density": {"method": "The volume that VASP's r²SCAN gave after the learned potential's quench.", "known_error": "Against 31 measured amorphous metals it was 3% high on average, and its root-mean-square error in a change was 9%.", "g_per_cm3": 6.99}}